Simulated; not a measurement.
{"material": "amorphous SiO₂/largely crystalline HfO₂ with an oxide layer of 75% Li and 25% Pb", "family": "dipole layers between amorphous silica and largely crystalline hafnia", "design": {"dopant": "Li", "codopant": "Pb", "share": 25}, "added_cations_1e14_per_cm2": {"Li": 5.44, "Pb": 1.81}, "method": "Learned potentials made this structure. NEP89 quenched the two films, and PET-MAD relaxed them, and then, with every mass set to 25 u, melted the middle of the stack at 5000 K, held it at 3200 K for 4.5 ps, cooled it to 1400 K in 9 ps and then to 100 K, and relaxed it. r²SCAN at 500 eV (PAW, Γ point, dipole correction) then relaxed it for up to 12 steps, towards 0.12 eV/Å. Atoms tagged 0 stayed where the potentials put them, and those tagged 2 moved as one body. The undoped stacks' and crystalline oxides' values were calculated beforehand in the DFT code, with the same PAW files. A threshold shift is the vacuum step of a blank, which is the same stack with a layer of HfO₂, less this stack's.", "check_against_measurements": "This method missed its check: for six elements, differences between mean shifts were 0.32 V off, where 0.25 was allowed and predicting no change gives 0.44. That supports a large change's direction, and not its size. The other quantities are unchecked. No measured shift was compared for Li. No measured shift was compared for Pb.", "limits": "There is no silicon channel, gate metal or fixed charge, and the layer was put at the interface by hand. The potentials have no explicit long-range electrostatics. PET-MAD's energies favour large dipoles more than r²SCAN's do, so it probably exaggerates differences between layers. The slab's free faces can set its gap. The melt's height is fixed by an assumed volume for each oxide, which the added thickness mostly repeats.", "note": "This is one small glass. Its step scatters from glass to glass by 0.6 to 1.2 V, depending on the layer, so only the mean of many is a prediction. A state's shares are as the DFT code divides it among the atoms, and another division would give other shares.", "zero_of_the_shifts": "The blank only adds HfO₂ to HfO₂, which should shift nothing, yet its vacuum step lies 0.26 ± 0.05 V from that of the stack with no layer, for an unknown cause. So the zero of these shifts is unsure by about that much, and those from the blank were mostly more negative than the measured ones.", "threshold_shift_of_all_cells_V": {"mean": -0.996, "standard_error": 0.079, "cells": 126, "mean_from_the_stack_with_no_layer": -0.726}, "r2SCAN": {"vacuum_step_hafnia_less_silica_eV": -1.201, "slab_gap_eV": 3.525, "highest_filled_state_shares": {"Si": 0.05, "O": 0.92, "Hf": 0.0, "Pb": 0.0, "Li": 0.02}, "lowest_empty_state_shares": {"Si": 0.0, "O": 0.41, "Hf": 0.45, "Pb": 0.12, "Li": 0.03}, "threshold_shift_V": -0.891, "largest_force_left_eV_per_angstrom": 0.11, "dopants": {"Li": {"effective_coordination_number": 3.0, "oxygen_bond_angstrom": 2.014, "share_of_its_oxygens_on_Si": 0.62, "share_of_its_oxygens_on_Hf": 0.5}, "Pb": {"effective_coordination_number": 4.24, "oxygen_bond_angstrom": 2.45, "share_of_its_oxygens_on_Si": 0.36, "share_of_its_oxygens_on_Hf": 0.73}}, "Si_O_Si_bridges": 44, "oxygens_on_one_Si": 9, "O_O_bonds": 0}, "structure_from_the_learned_potentials": {"cell_angstrom": [10.5, 10.5, 28.0], "elements": "Si O Si Si Si O O O O Si O O Si O O O O O Si O O Si O O Si Si O Si O Si O O O O Si O O Si O Si O O O Si Si O Si Si Si O Si O O O Si O O O O O O O O Si O O O O O Si O O O Hf Hf Hf Hf Hf Hf O Hf O Hf O O O O O Hf Hf O O O O Hf O O O Hf O O O O O Hf O O O O Hf Hf Hf Hf O O O O O O O O Hf O Hf O O O Hf O O O O Hf O O O O Hf O Hf O O Hf O Pb Pb Li Li O Li O Li O Li Li O O", "tags": "1111011000111011111000110010011000100100011110010011110001100100001101111212212111112121222112222111121212112122121122111121122111221122222212221111111111111", "positions_angstrom": [[9.023, 8.923, 11.616], [9.605, 10.421, 11.8], [5.99, 9.095, 11.168], [2.618, 7.856, 9.367], [8.864, 7.868, 6.344], [10.196, 2.383, 11.899], [1.842, 7.587, 10.767], [5.533, 2.681, 6.681], [7.373, 4.471, 6.041], [2.384, 2.802, 8.897], [1.533, 6.39, 13.063], [9.224, 3.786, 10.241], [5.274, 4.98, 11.835], [10.433, 10.126, 8.572], [3.317, 9.346, 9.44], [8.705, 1.23, 9.743], [8.939, 8.385, 10.099], [3.277, 1.587, 9.673], [7.782, 7.536, 9.354], [9.747, 3.645, 5.392], [7.304, 3.575, 8.485], [9.928, 2.061, 5.772], [0.204, 5.5, 11.014], [10.3, 0.183, 17.314], [4.35, 5.27, 8.801], [6.373, 3.944, 7.191], [10.075, 7.88, 12.278], [0.784, 9.171, 7.56], [3.167, 4.187, 8.682], [2.34, 4.962, 13.048], [1.537, 3.8, 12.235], [6.188, 0.344, 5.662], [8.029, 0.079, 7.508], [1.421, 7.861, 8.245], [0.266, 3.786, 11.044], [2.064, 2.247, 7.433], [4.922, 0.519, 8.015], [6.729, 2.544, 12.996], [10.311, 8.581, 6.423], [8.949, 4.845, 6.174], [3.718, 6.763, 8.88], [2.449, 4.463, 14.556], [7.434, 9.048, 12.056], [8.534, 4.575, 9.059], [4.172, 0.233, 9.418], [1.906, 10.106, 6.876], [2.13, 1.106, 6.3], [9.077, 1.386, 11.335], [5.07, 1.144, 6.515], [5.334, 5.141, 7.532], [2.263, 0.552, 15.382], [4.928, 8.809, 12.301], [5.433, 0.06, 10.494], [7.859, 5.946, 9.584], [7.746, 10.481, 5.902], [3.649, 1.097, 5.716], [9.071, 6.394, 5.669], [5.168, 4.959, 10.171], [5.572, 3.356, 12.187], [9.815, 1.931, 7.401], [0.899, 1.515, 5.301], [6.197, 1.25, 13.861], [9.45, 4.824, 7.731], [9.256, 0.728, 8.34], [8.181, 7.773, 7.829], [7.981, 8.925, 5.462], [3.739, 5.245, 12.336], [7.576, 1.784, 11.788], [8.751, 1.072, 5.185], [0.734, 6.851, 11.726], [6.353, 8.149, 9.867], [1.099, 3.119, 9.778], [1.206, 5.594, 17.424], [7.045, 9.104, 22.386], [7.822, 4.008, 15.664], [8.795, 6.52, 21.287], [5.292, 1.268, 21.285], [4.923, 2.659, 17.303], [5.292, 6.518, 21.288], [7.715, 3.558, 13.736], [6.983, 5.082, 18.708], [9.855, 4.574, 15.826], [10.011, 9.104, 15.932], [8.554, 2.027, 15.767], [1.791, 10.399, 22.756], [8.153, 3.651, 17.794], [0.048, 5.111, 20.808], [8.846, 10.121, 14.679], [0.044, 9.107, 22.387], [1.792, 6.518, 21.292], [0.04, 10.361, 20.803], [0.489, 2.944, 17.744], [2.217, 8.748, 18.627], [3.541, 10.356, 20.801], [0.044, 3.855, 22.389], [7.044, 2.381, 20.997], [1.791, 2.705, 22.812], [5.231, 9.143, 18.326], [7.001, 10.498, 15.308], [1.25, 1.872, 15.196], [7.59, 9.26, 17.125], [8.795, 7.956, 22.814], [5.47, 3.764, 18.761], [5.292, 10.397, 22.757], [5.911, 7.629, 17.057], [0.044, 7.637, 20.997], [1.816, 0.832, 19.208], [9.666, 7.249, 15.558], [8.791, 10.397, 22.761], [3.518, 10.274, 18.597], [8.794, 1.269, 21.286], [3.544, 9.104, 22.385], [0.485, 9.69, 18.881], [1.793, 7.958, 22.815], [5.693, 6.607, 18.866], [7.373, 5.975, 16.757], [7.045, 10.354, 20.801], [3.542, 7.631, 21.0], [5.104, 1.107, 19.134], [8.757, 6.169, 19.112], [4.131, 7.267, 16.408], [6.798, 10.445, 18.582], [0.043, 2.389, 20.994], [1.307, 3.9, 16.084], [6.32, 1.04, 16.94], [7.044, 7.631, 20.998], [8.79, 5.147, 22.758], [9.735, 6.22, 17.257], [8.568, 0.971, 19.155], [5.949, 8.814, 15.091], [5.293, 2.705, 22.811], [3.54, 5.104, 20.805], [9.328, 2.024, 17.595], [1.401, 9.629, 15.414], [7.041, 5.105, 20.803], [3.542, 2.382, 20.998], [5.291, 5.146, 22.761], [3.542, 3.853, 22.388], [8.795, 2.706, 22.814], [1.79, 1.27, 21.283], [3.063, 3.417, 17.119], [5.294, 7.956, 22.812], [7.044, 3.853, 22.386], [1.793, 5.148, 22.768], [3.604, 8.21, 14.352], [2.041, 3.848, 19.09], [4.651, 0.274, 13.044], [6.44, 7.639, 13.302], [6.236, 6.026, 12.488], [2.026, 2.132, 13.303], [3.141, 0.513, 14.03], [9.825, 1.389, 14.512], [3.258, 0.586, 16.735], [6.824, 2.105, 9.983], [2.572, 7.076, 17.466], [5.897, 3.623, 15.951], [10.207, 8.159, 17.863]]}, "structure_after_r2SCAN": {"cell_angstrom": [10.5, 10.5, 28.0], "elements": "Si O Si Si Si O O O O Si O O Si O O O O O Si O O Si O O Si Si O Si O Si O O O O Si O O Si O Si O O O Si Si O Si Si Si O Si O O O Si O O O O O O O O Si O O O O O Si O O O Hf Hf Hf Hf Hf Hf O Hf O Hf O O O O O Hf Hf O O O O Hf O O O Hf O O O O O Hf O O O O Hf Hf Hf Hf O O O O O O O O Hf O Hf O O O Hf O O O O Hf O O O O Hf O Hf O O Hf O Pb Pb Li Li O Li O Li O Li Li O O", "tags": "1111011000111011111000110010011000100100011110010011110001100100001101111212212111112121222112222111121212112122121122111121122111221122222212221111111111111", "positions_angstrom": [[9.06, 8.88, 11.615], [9.674, 10.371, 11.767], [6.015, 9.094, 11.154], [2.621, 7.86, 9.363], [8.864, 7.868, 6.344], [10.222, 2.359, 11.876], [1.864, 7.584, 10.772], [5.533, 2.681, 6.681], [7.373, 4.471, 6.041], [2.384, 2.802, 8.897], [1.578, 6.316, 13.032], [9.207, 3.79, 10.252], [5.313, 4.906, 11.82], [10.433, 10.126, 8.572], [3.313, 9.353, 9.435], [8.718, 1.224, 9.746], [8.982, 8.324, 10.105], [3.275, 1.589, 9.673], [7.799, 7.523, 9.351], [9.747, 3.645, 5.392], [7.304, 3.575, 8.485], [9.928, 2.061, 5.772], [0.241, 5.479, 10.971], [10.168, 0.027, 17.236], [4.35, 5.27, 8.801], [6.373, 3.944, 7.191], [10.109, 7.834, 12.284], [0.784, 9.171, 7.56], [3.167, 4.187, 8.682], [2.358, 4.87, 13.034], [1.584, 3.757, 12.139], [6.188, 0.344, 5.662], [8.029, 0.079, 7.508], [1.421, 7.861, 8.245], [0.272, 3.768, 11.005], [2.064, 2.247, 7.433], [4.922, 0.519, 8.015], [6.705, 2.427, 12.959], [10.311, 8.581, 6.423], [8.949, 4.845, 6.174], [3.718, 6.763, 8.88], [2.328, 4.321, 14.532], [7.466, 9.038, 12.031], [8.531, 4.571, 9.057], [4.174, 0.237, 9.419], [1.906, 10.106, 6.876], [2.13, 1.106, 6.3], [9.118, 1.333, 11.333], [5.07, 1.144, 6.515], [5.334, 5.141, 7.532], [2.151, 0.436, 15.323], [4.951, 8.76, 12.27], [5.431, 0.058, 10.499], [7.838, 5.934, 9.572], [7.746, 10.481, 5.902], [3.649, 1.097, 5.716], [9.071, 6.394, 5.669], [5.151, 4.952, 10.17], [5.622, 3.26, 12.066], [9.815, 1.931, 7.401], [0.899, 1.515, 5.301], [6.124, 1.147, 13.808], [9.45, 4.824, 7.731], [9.256, 0.728, 8.34], [8.181, 7.773, 7.829], [7.981, 8.925, 5.462], [3.812, 5.138, 12.434], [7.618, 1.664, 11.816], [8.751, 1.072, 5.185], [0.767, 6.811, 11.712], [6.382, 8.166, 9.848], [1.057, 3.092, 9.719], [1.072, 5.443, 17.391], [6.881, 8.878, 22.339], [7.683, 3.866, 15.645], [8.631, 6.294, 21.24], [5.128, 1.042, 21.237], [4.778, 2.486, 17.241], [5.129, 6.292, 21.241], [7.654, 3.449, 13.72], [6.828, 4.906, 18.664], [9.719, 4.411, 15.805], [9.914, 8.951, 15.865], [8.399, 1.85, 15.718], [1.628, 10.173, 22.708], [7.998, 3.471, 17.759], [-0.116, 4.886, 20.761], [8.759, 9.976, 14.62], [-0.12, 8.881, 22.34], [1.629, 6.292, 21.244], [-0.124, 10.135, 20.756], [0.324, 2.765, 17.686], [2.065, 8.595, 18.538], [3.377, 10.13, 20.753], [-0.12, 3.629, 22.342], [6.88, 2.156, 20.95], [1.627, 2.479, 22.765], [5.092, 8.968, 18.249], [6.923, 10.389, 15.268], [1.121, 1.738, 15.143], [7.495, 9.131, 17.077], [8.631, 7.73, 22.767], [5.327, 3.569, 18.701], [5.129, 10.171, 22.71], [5.777, 7.466, 16.993], [-0.12, 7.411, 20.949], [1.674, 0.657, 19.152], [9.539, 7.099, 15.504], [8.627, 10.172, 22.714], [3.374, 10.098, 18.542], [8.631, 1.043, 21.239], [3.38, 8.879, 22.338], [0.328, 9.543, 18.812], [1.629, 7.732, 22.768], [5.529, 6.42, 18.783], [7.25, 5.816, 16.71], [6.881, 10.129, 20.754], [3.379, 7.405, 20.952], [4.952, 0.909, 19.092], [8.599, 5.989, 19.072], [4.021, 7.115, 16.311], [6.655, 10.266, 18.533], [-0.121, 2.163, 20.947], [1.171, 3.763, 16.048], [6.204, 0.892, 16.909], [6.88, 7.405, 20.95], [8.626, 4.921, 22.711], [9.597, 6.078, 17.211], [8.441, 0.763, 19.107], [5.85, 8.712, 15.04], [5.13, 2.479, 22.764], [3.376, 4.878, 20.758], [9.164, 1.847, 17.55], [1.298, 9.506, 15.339], [6.877, 4.879, 20.756], [3.378, 2.156, 20.95], [5.127, 4.92, 22.714], [3.378, 3.627, 22.341], [8.631, 2.48, 22.767], [1.627, 1.044, 21.236], [2.912, 3.242, 17.075], [5.13, 7.73, 22.764], [6.88, 3.627, 22.339], [1.629, 4.922, 22.72], [3.563, 8.153, 14.278], [1.883, 3.611, 19.045], [4.573, 0.214, 12.991], [6.417, 7.559, 13.268], [6.298, 5.94, 12.453], [1.885, 2.041, 13.246], [3.046, 0.438, 13.98], [9.738, 1.261, 14.513], [3.14, 0.449, 16.679], [6.862, 2.138, 10.03], [2.467, 6.898, 17.401], [5.751, 3.45, 15.888], [10.081, 7.993, 17.812]]}, "run_times": ["melt and quench of 2 cells with the learned potential PET-MAD, 64 runs (157 atoms): 3,296 to 5,521 s each on 4 vCPUs (AMD EPYC, Intel Xeon).", "r²SCAN relaxation, 126 runs (157 atoms): 100 to 691 s each on 16 vCPUs (AMD EPYC, Intel Xeon).", "HSE06 single point, 4 runs (157 atoms): 333 to 671 s each on 16 vCPUs (AMD EPYC, Intel Xeon)."]}